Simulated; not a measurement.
{"formula": "NaEuVO4", "space_group": "Cmcm", "property": "Bader charges", "method": {"name": "r²SCAN, with Bader's analysis of the density", "program": "our DFT code", "known_error": "In our tests on over 100 crystals, our DFT code's and VASP's mean charges of an element differed by 0.01 e in the median, and by about 0.3 e at most, in perchlorates, where our DFT code's match a calculation with all the electrons."}, "notes": ["Sites are numbered by element in the order of the structure's list, and are given only where an element's atoms differ by 0.05 e or more.", "A Bader charge is not an oxidation state: in a salt it's usually smaller, and in an alloy it also counts how the atoms share the space.", "Our own script averages the atoms' charges, and gives any maximum of the density on a bond between two like atoms of a non-metal or metalloid to those atoms.", "Electrons between the atoms, as in an electride, count as an atom's unless the density has a maximum there.", "The remaining notes are on the crystal's structure and ground state.", "r²SCAN can make the volume of a compound of divalent Eu 5% too small.", "r²SCAN can choose the wrong magnetic order in a metal."], "caution": "The crystal's structure or ground state is in some doubt; see the notes after the results.", "values": {"mean_charges_e": {"Na": 0.89, "Eu": 1.77, "V": 2.19, "O": -1.21}, "charges_of_unlike_sites_e": {"O1": -1.17, "O2": -1.26}, "mean_basin_volumes_Å3": {"Na": 9.2, "Eu": 17.6, "V": 7.9, "O": 17.3}}, "structure": {"cell": {"a": 6.019, "b": 9.441, "c": 7.297}, "sites": [["Na", "4c", 0, 0.3242, 0.25], ["Eu", "4a", 0, 0, 0], ["V", "4c", 0, 0.6452, 0.25], ["O", "8f", 0, 0.2517, 0.5581], ["O", "8g", 0.2352, 0.5348, 0.25]], "relaxed_in": "r²SCAN", "starting_structure": "a calculated one from the Open Quantum Materials Database"}, "ground_state": {"method": "r²SCAN", "program": "our DFT code", "energy_above_hull_meV_per_atom": 18, "magnetic_order": "ferromagnetic"}, "notes_on_the_results": {"notes": ["The remaining notes are on the crystal's structure and ground state.", "r²SCAN puts europium's filled 4f states too high, which often closes a gap, and then makes its magnetic order unreliable. In that functional the crystal's electrons nearly fill whole bands, so the real one may well be a semiconductor."]}, "run_times": {"this_property": ["Our DFT code, r²SCAN single point with Bader charges (14 atoms, 512 k-points, spin-polarised): 72 s on 16 vCPUs (Intel Xeon)."]}}